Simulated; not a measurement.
{"formula": "C4H7N3O2", "space_group": "P2_1/c", "property": "electric field gradients and quadrupole couplings", "method": {"name": "r²SCAN+rVV10", "program": "dft", "known_error": "In our tests on 74 crystals, 83 quadrupole couplings of various elements lay typically 10% from the measured ones, and within 25% four times in five, though small ones can be far off."}, "notes": ["The gradients are for atoms at rest. Vzz is the tensor's principal value of largest size. A coupling is the size of eQVzz/h, for the isotope's tabulated quadrupole moment Q (Stone, IAEA, INDC(NDS)-0833, 2021). A site's number counts its element's sites in the structure's order.", "Our tests had no ²H, and no ¹⁴N in a molecule. Where water or a CH₃, NH₃ or NH₄ group turns, a measured coupling is an average, and can be far smaller.", "The remaining notes are on the crystal's structure and ground state.", "In a crystal of molecules, the gap in r²SCAN+rVV10 was typically 35 to 45% narrower than by G₀W₀ in our tests."], "caution": "Some of these results are doubtful; see the notes after them.", "values": {"sites": {"C1": {"Vzz_1e21_V_per_m2": 2.4, "asymmetry": 0.63}, "C2": {"Vzz_1e21_V_per_m2": 3.45, "asymmetry": 0.47}, "C3": {"Vzz_1e21_V_per_m2": -3.65, "asymmetry": 0.85}, "C4": {"Vzz_1e21_V_per_m2": 1.12, "asymmetry": 0.94}, "H1": {"Vzz_1e21_V_per_m2": 2.42, "asymmetry": 0.23, "isotope": "2H", "quadrupole_coupling_size_MHz": 0.167, "highest_NQR_line_MHz": 0.135}, "H2": {"Vzz_1e21_V_per_m2": 3.12, "asymmetry": 0.19, "isotope": "2H", "quadrupole_coupling_size_MHz": 0.215, "highest_NQR_line_MHz": 0.172}, "H3": {"Vzz_1e21_V_per_m2": 3.65, "asymmetry": 0.12, "isotope": "2H", "quadrupole_coupling_size_MHz": 0.252, "highest_NQR_line_MHz": 0.197}, "H4": {"Vzz_1e21_V_per_m2": 3.52, "asymmetry": 0.13, "isotope": "2H", "quadrupole_coupling_size_MHz": 0.243, "highest_NQR_line_MHz": 0.19}, "H5": {"Vzz_1e21_V_per_m2": 2.71, "asymmetry": 0.07, "isotope": "2H", "quadrupole_coupling_size_MHz": 0.187, "highest_NQR_line_MHz": 0.144}, "H6": {"Vzz_1e21_V_per_m2": 3.14, "asymmetry": 0.18, "isotope": "2H", "quadrupole_coupling_size_MHz": 0.217, "highest_NQR_line_MHz": 0.173}, "H7": {"Vzz_1e21_V_per_m2": 2.92, "asymmetry": 0.09, "isotope": "2H", "quadrupole_coupling_size_MHz": 0.202, "highest_NQR_line_MHz": 0.156}, "O1": {"Vzz_1e21_V_per_m2": -12.1, "asymmetry": 1.0, "isotope": "17O", "quadrupole_coupling_size_MHz": 7.5, "highest_NQR_line_MHz": 1.98}, "O2": {"Vzz_1e21_V_per_m2": -13.7, "asymmetry": 0.81, "isotope": "17O", "quadrupole_coupling_size_MHz": 8.49, "highest_NQR_line_MHz": 2.32}, "N1": {"Vzz_1e21_V_per_m2": -5.99, "asymmetry": 0.87, "Vzz_axis": "at 60° to its shortest bond (to C)", "isotope": "14N", "quadrupole_coupling_size_MHz": 2.96, "highest_NQR_line_MHz": 2.86}, "N2": {"Vzz_1e21_V_per_m2": -5.08, "asymmetry": 0.54, "Vzz_axis": "at 89° to the line to its nearest atom, an H", "isotope": "14N", "quadrupole_coupling_size_MHz": 2.51, "highest_NQR_line_MHz": 2.22}, "N3": {"Vzz_1e21_V_per_m2": -6.31, "asymmetry": 0.39, "Vzz_axis": "at 89° to the line to its nearest atom, an H", "isotope": "14N", "quadrupole_coupling_size_MHz": 3.12, "highest_NQR_line_MHz": 2.65}}}, "structure": {"cell": {"a": 7.592, "b": 9.762, "c": 7.33, "beta": 102.23}, "sites": [["C", "4e", 0.0024, 0.1223, 0.24], ["C", "4e", 0.2389, 0.2408, 0.1568], ["C", "4e", 0.2453, -0.002, 0.1624], ["C", "4e", 0.3257, 0.1158, 0.1273], ["H", "4e", 0.0264, 0.5904, 0.7464], ["H", "4e", 0.2547, 0.0507, 0.6593], ["H", "4e", 0.2704, 0.6757, 0.0512], ["H", "4e", 0.2832, 0.7354, 0.3797], ["H", "4e", 0.3004, 0.6021, 0.6446], ["H", "4e", 0.4328, 0.1397, 0.5881], ["H", "4e", 0.4503, 0.1163, 0.0787], ["O", "4e", 0.1504, 0.6173, 0.2176], ["O", "4e", 0.3559, 0.7097, 0.9797], ["N", "4e", 0.079, 0.2416, 0.2094], ["N", "4e", 0.0877, 0.0007, 0.2207], ["N", "4e", 0.314, 0.1397, 0.6316]], "relaxed_in": "r²SCAN+rVV10", "starting_structure": "a measured one from the Crystallography Open Database"}, "ground_state": {"method": "r²SCAN+rVV10", "program": "dft", "energy_above_hull_meV_per_atom": 94, "magnetic_order": "none"}, "notes_on_the_results": {"notes": ["By Löwdin's projections, N1's p orbital along the axis of Vzz holds 1.55 electrons, and the two across it 1.24 each on average; N2's p orbital along the axis of Vzz holds 1.52 electrons, and the two across it 1.26 each on average; N3's p orbital along the axis of Vzz holds 1.62 electrons, and the two across it 1.30 each on average. These counts move charge from anions to cations, so they compare only between sites with like neighbours, and to about 0.03 electron. In our tests such counts followed large changes of a gradient, but not always those of about 10%.", "Where the asymmetry is near 1, Vzz's sign and axis say little.", "The remaining notes are on the crystal's structure and ground state.", "Its volume ends 5% smaller than in the measured structure from which it began. The calculation leaves out thermal and zero-point expansion."]}, "run_times": {"this_property": ["r²SCAN+rVV10 single point with electric field gradients (64 atoms, 72 k-points): 28 s on 16 vCPUs (Intel Xeon).", "r²SCAN+rVV10 single point (64 atoms, 72 k-points): 37 s on 16 vCPUs (Intel Xeon).", "Together these used 17 vCPU-minutes."]}}